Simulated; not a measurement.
{"subject": "A step of wet etching: the Si–N bond of Si(NHSiH₃)F₂–NHSiH₃, attacked in water by HF₂⁻, with 3 further water molecules", "context": "The cluster is a free molecule that stands for one site of silicon nitride, with no lattice to hold it. The etchant is met in buffered and dilute HF. Clusters and etchants are crossed systematically, so this needn't be a workable etch, and one step's rate isn't a film's etch rate.", "cluster_smiles": "F[Si:1](F)(N[SiH3])[NH:2][SiH3]", "etchant_smiles": "[F-:3].F", "numbered_atoms": "1 is the centre, 2 leaves it, and 3 or an atom like it attacks. Protons on N, O, S and halogens are free to move, so the names are of the starting forms.", "total_charge": -1, "method": {"search": "A learned potential (OrbMol-v2), with a correction for the solvent that we fitted to DFT, searched at random for the complexes, intermediates and saddles, with protons passing directly or by way of the other molecules. It kept only paths on which the named etchant breaks the named bond, though a water may bind the centre too, and which leave the cluster's other bonds whole. So an attack by another of the molecules, on another bond or on a capping group may be faster. Most of that search ran on a quicker network that we taught to copy the potential, which then refined the lowest. All structures are closed shells, so no path by way of radicals, or of the solid's own electrons and holes, was searched.", "structures_and_vibrations": "B3LYP-D4 in PySCF, in a C-PCM continuum of water with SMD's radii (but at least 2 Å for metals), then converged the lowest candidates, followed each saddle downhill to both its ends by relaxations in short steps, and gave the vibrations, by differences of its forces. Its basis is def2-SVP on H to F, and def2-TZVP on heavier atoms without the main groups' f functions, with diffuse functions on N, chalcogens and halogens. Every structure, vibration and energy here is from DFT or beyond. ", "energies": "Final energies are single points by PySCF, in the def2-TZVPD basis with density fitting, in SMD's continuum of water at 25 °C, with SMD18's radii for Br and I and at least 2 Å for each metal. Elements past Kr have def2's scalar-relativistic core potentials, and there is no other relativity, no spin–orbit coupling and no counterpoise correction. The second continuum is C-PCM, with 1.2 times the van der Waals radii (1.32 Å for H, and at least 2.4 Å for metals) and no surface tensions. The values in a vacuum are on the same structures. There most ions with two or more negative charges don't bind their last electrons, which only the basis holds in. CCSD(T) is a composite estimate of its basis limit in a vacuum, with ωB97M-V's solvation energy added: Hartree–Fock in quadruple zeta, MP2's correlation extrapolated from triple and quadruple zeta (both by PySCF), and Psi4's DLPNO-CCSD(T) less its local MP2 in triple zeta, with its normal cut-offs, but for a tight one on pairs and looser ones on triples. The bases are jun-cc-pV(n+d)Z for H, B to F and Al to Cl, cc-pwCVnZ for the d block, and aug-cc-pwCVnZ less its highest diffuse shell for the heavier p block, with core potentials from Cu on. The d block's outer cores and the heavier p block's d shells are correlated, and other cores are frozen. On 14 small reactions of ours, the local approximation was 0.014 eV (0.6% of their mean size) from canonical CCSD(T) on average, and at most 0.04 eV (3%), and bound every complex a little too weakly.", "charges_and_bond_orders": "Charges, Wiberg's bond orders (both in intrinsic atomic orbitals) and frontier levels are ωB97M-V's in SMD. Atoms are numbered by their lines in that point's own structure, and angles are in degrees.", "free_energies": "A free energy adds to each method's energy the zero-point and thermal terms of a rigid rotor and harmonic oscillator, with Grimme's free-rotor entropy for soft modes, at 1 mol/L. Each state is the lowest arrangement that was found for it, with no symmetry number or entropy of conformers, so values are for one bond. Changes of conformer and of hydrogen bonds, the moves of protons away from an intermediate's centre or within the reactants' and products' complexes, and a metal's uptake of water are all taken to be fast.", "barriers_and_rates": "The barrier is the largest rise in free energy along the path, from the separate reactants, their complex, or any intermediate that is reached before that rise's top. B3LYP-D4, with estimated thermal terms, judges which minima off the path are so reached. But where such a minimum seemed deep enough to raise the barrier, and its way in lay within about 30 kJ/mol of that top, ωB97M-V at 25 °C settles it for all methods. Every method's barrier is along the path that is lowest by ωB97M-V, which needn't be its own lowest. Rates are Eyring's, with no tunnelling or recrossing. The continuum is that of pure water at 25 °C at every temperature, which is a rough stand-in for a hot or concentrated bath, and its own entropy is counted in the energy. Bringing molecules together costs a gas's entropy here, so a barrier from the separate reactants probably grows too fast with temperature, by roughly 15 kJ/mol in 100 K, and these rates give no reliable activation energy."}, "known_errors": "These calculations missed their check against measurements, in every method. On 31 measured rates of molecules in water, ωB97M-V's barriers are 13 kJ/mol (17%) off on average, which is over a hundredfold in rate. It orders 49 of 53 clearly different pairs of molecules' rates rightly, but its differences are about as far off as the measured ones are large. Against 19 etch rates of Si, Ge and their compounds, each taken as one site's barrier, it's 27 kJ/mol (30%) off, and orders only 16 of 21 clear pairs rightly, so it doesn't predict selectivities. Its 22 activation energies are 30 kJ/mol (51%) too low on average. No molecule tested an oxidation, fluoride's attack on Si, or any bond of Si or Ge but Si–O, and nothing tested HfO₂, ZrO₂, a low-k film or any III–V compound but AlN. For Si–N bonds, ωB97M-V's barriers are 38 kJ/mol (40%) too low on average against six etch rates of silicon nitride, and they wrongly make it faster than silica in dilute HF. In our own tests, three new searches in place of the one, with an earlier and less thorough way of following them up, moved 102 barriers by 4 kJ/mol (6%) on average, 13 of them by over 10, and by at most 26. Converging and vibrating the structures again in a triple-zeta basis on every atom moved 21 smaller cases' barriers by 1.2 kJ/mol (1.4%) on average, and by at most 4. The forces leave out the grid's response. Adding it, on a finer grid, moved 34 structures' free energies by 0.3 kJ/mol on average (0.4% of a typical barrier), and by at most 3.", "separate_reactants": {"about": "The zero of every level is the cluster alone at 1 mol/L, and the etchant together with its waters at 1 mol/L, each in the continuum. The etchant's waters are arranged as in a further search, for forms with fewer hydrogen bonds, whose softer vibrations lower the free energy. ", "cluster": {"centre": "Si2", "centre's_charge": 1.96, "centre's_neighbours": [{"atoms": "Si2–N6", "group": "NH(Si), which leaves", "length_ang": 1.686, "bond_order": 0.83, "charge": -1.21, "hydrogen_bonds_accepted": 0}, {"atoms": "Si2–F1", "group": "F", "length_ang": 1.614, "bond_order": 0.62, "charge": -0.58, "hydrogen_bonds_accepted": 0, "angle_from_the_leaving_atom": 106}, {"atoms": "Si2–F3", "group": "F", "length_ang": 1.614, "bond_order": 0.62, "charge": -0.58, "hydrogen_bonds_accepted": 0, "angle_from_the_leaving_atom": 114}, {"atoms": "Si2–N4", "group": "NH(Si)", "length_ang": 1.686, "bond_order": 0.83, "charge": -1.21, "hydrogen_bonds_accepted": 0, "angle_from_the_leaving_atom": 114}], "highest_filled_eV": -10.273, "lowest_empty_eV": 0.793}, "etchant_with_its_waters": {"molecules": "HF₂⁻ + 3 H₂O", "highest_filled_eV": -11.33, "imaginary_modes_counted_as_real_per_cm": ["52i"]}}, "mechanism": "associative: the centre takes a new group, and the bond breaks afterwards", "lowest_path_found": [{"point": "the reactants' complex", "molecules": "Si₃H₈N₂F₂ + HF₂⁻ + 3 H₂O", "free_energy_at_25_C_kJ_per_mol": {"ωB97M-V": 35.5, "PBE0-D3(BJ)": 31.4, "r²SCAN-D4": 27.1, "LC-ωPBE-D3(BJ)": 42.0, "ωB97M-V in C-PCM": 31.9}, "energy_without_thermal_terms_by_ωB97M-V_kJ_per_mol": -35.4, "centre": "Si2", "centre's_charge": 1.95, "centre's_neighbours": [{"atoms": "Si2–N6", "group": "NH(Si), which leaves", "length_ang": 1.684, "bond_order": 0.84, "charge": -1.21, "hydrogen_bonds_accepted": 0}, {"atoms": "Si2–F1", "group": "F", "length_ang": 1.619, "bond_order": 0.61, "charge": -0.57, "hydrogen_bonds_accepted": 1, "angle_from_the_leaving_atom": 106}, {"atoms": "Si2–F3", "group": "F", "length_ang": 1.617, "bond_order": 0.61, "charge": -0.58, "hydrogen_bonds_accepted": 0, "angle_from_the_leaving_atom": 113}, {"atoms": "Si2–N4", "group": "NH(Si)", "length_ang": 1.682, "bond_order": 0.83, "charge": -1.22, "hydrogen_bonds_accepted": 0, "angle_from_the_leaving_atom": 116}], "imaginary_modes_counted_as_real_per_cm": ["26i"]}, {"point": "saddle 1", "what": "Between the two ends of its descents, Si2–F8 forms.", "unstable_mode_per_cm": "53i", "that_mode_mostly_changes": ["Si2–F8"], "free_energy_at_25_C_kJ_per_mol": {"ωB97M-V": 38.5, "PBE0-D3(BJ)": 41.0, "r²SCAN-D4": 32.6, "LC-ωPBE-D3(BJ)": 45.2, "ωB97M-V in C-PCM": 40.0}, "energy_without_thermal_terms_by_ωB97M-V_kJ_per_mol": -27.7, "centre": "Si2", "centre's_charge": 1.95, "centre's_neighbours": [{"atoms": "Si2–N6", "group": "NH(Si), which leaves", "length_ang": 1.689, "bond_order": 0.82, "charge": -1.21, "hydrogen_bonds_accepted": 0}, {"atoms": "Si2–F1", "group": "F", "length_ang": 1.615, "bond_order": 0.62, "charge": -0.58, "hydrogen_bonds_accepted": 0, "angle_from_the_leaving_atom": 112}, {"atoms": "Si2–F3", "group": "F", "length_ang": 1.622, "bond_order": 0.6, "charge": -0.59, "hydrogen_bonds_accepted": 0, "angle_from_the_leaving_atom": 105}, {"atoms": "Si2–N4", "group": "NH(Si)", "length_ang": 1.691, "bond_order": 0.81, "charge": -1.2, "hydrogen_bonds_accepted": 0, "angle_from_the_leaving_atom": 120}, {"atoms": "Si2–F8", "group": "F", "length_ang": 2.831, "bond_order": 0.06, "charge": -0.62, "hydrogen_bonds_accepted": 3, "angle_from_the_leaving_atom": 73}]}, {"point": "intermediate 1", "what": "an adduct", "molecules": "Si₃H₈N₂F₃⁻ + HF + 3 H₂O", "free_energy_at_25_C_kJ_per_mol": {"ωB97M-V": 4.2, "PBE0-D3(BJ)": 8.3, "r²SCAN-D4": -4.5, "LC-ωPBE-D3(BJ)": 12.1, "ωB97M-V in C-PCM": 4.1}, "energy_without_thermal_terms_by_ωB97M-V_kJ_per_mol": -79.1, "centre": "Si2", "centre's_charge": 1.89, "centre's_neighbours": [{"atoms": "Si2–N6", "group": "NH(Si), which leaves", "length_ang": 1.75, "bond_order": 0.71, "charge": -1.17, "hydrogen_bonds_accepted": 1}, {"atoms": "Si2–F1", "group": "F", "length_ang": 1.727, "bond_order": 0.48, "charge": -0.62, "hydrogen_bonds_accepted": 1, "angle_from_the_leaving_atom": 92}, {"atoms": "Si2–F3", "group": "F", "length_ang": 1.761, "bond_order": 0.42, "charge": -0.61, "hydrogen_bonds_accepted": 1, "angle_from_the_leaving_atom": 89}, {"atoms": "Si2–N4", "group": "NH(Si)", "length_ang": 1.722, "bond_order": 0.77, "charge": -1.19, "hydrogen_bonds_accepted": 0, "angle_from_the_leaving_atom": 126}, {"atoms": "Si2–F8", "group": "F", "length_ang": 1.648, "bond_order": 0.58, "charge": -0.6, "hydrogen_bonds_accepted": 0, "angle_from_the_leaving_atom": 116}]}, {"point": "saddle 2", "what": "Between the two ends of its descents, H21 moves from O11 to N4 and H24 moves from F9 to O11.", "unstable_mode_per_cm": "866i", "that_mode_mostly_changes": ["N4–H21", "O11–H21"], "free_energy_at_25_C_kJ_per_mol": {"ωB97M-V": 25.6, "PBE0-D3(BJ)": 23.3, "r²SCAN-D4": 6.7, "LC-ωPBE-D3(BJ)": 28.8, "ωB97M-V in C-PCM": 29.1}, "energy_without_thermal_terms_by_ωB97M-V_kJ_per_mol": -50.2, "centre": "Si2", "centre's_charge": 1.92, "centre's_neighbours": [{"atoms": "Si2–N6", "group": "NH(Si), which leaves", "length_ang": 1.718, "bond_order": 0.79, "charge": -1.19, "hydrogen_bonds_accepted": 0}, {"atoms": "Si2–F1", "group": "F", "length_ang": 1.714, "bond_order": 0.48, "charge": -0.64, "hydrogen_bonds_accepted": 0, "angle_from_the_leaving_atom": 92}, {"atoms": "Si2–F3", "group": "F", "length_ang": 1.646, "bond_order": 0.59, "charge": -0.6, "hydrogen_bonds_accepted": 0, "angle_from_the_leaving_atom": 122}, {"atoms": "Si2–N4", "group": "NH(Si)", "length_ang": 1.788, "bond_order": 0.63, "charge": -1.1, "hydrogen_bonds_accepted": 1, "angle_from_the_leaving_atom": 124}, {"atoms": "Si2–F8", "group": "F", "length_ang": 1.737, "bond_order": 0.46, "charge": -0.62, "hydrogen_bonds_accepted": 1, "angle_from_the_leaving_atom": 90}], "other_changing_bonds": [{"atoms": "N4–H21", "length_ang": 1.359, "bond_order": 0.36}, {"atoms": "F9–H24", "length_ang": 1.338, "bond_order": 0.26}, {"atoms": "O11–H21", "length_ang": 1.171, "bond_order": 0.47}, {"atoms": "O11–H24", "length_ang": 1.07, "bond_order": 0.58}]}, {"point": "intermediate 2", "what": "an adduct", "molecules": "Si₃H₉N₂F₃ + F⁻ + 3 H₂O", "free_energy_at_25_C_kJ_per_mol": {"PBE0-D3(BJ)": 16.5, "r²SCAN-D4": 5.6, "LC-ωPBE-D3(BJ)": 18.8, "ωB97M-V in C-PCM": 16.2}, "energy_without_thermal_terms_by_ωB97M-V_kJ_per_mol": -72.3, "note": "It's the same molecule as intermediate 3, but for its conformer and any protons away from the centre, with a like group named as the one that leaves. So no saddle need be crossed between them.", "centre": "Si2", "centre's_charge": 1.94, "centre's_neighbours": [{"atoms": "Si2–N6", "group": "NH(Si), which leaves", "length_ang": 1.711, "bond_order": 0.8, "charge": -1.18, "hydrogen_bonds_accepted": 0}, {"atoms": "Si2–F1", "group": "F", "length_ang": 1.706, "bond_order": 0.48, "charge": -0.64, "hydrogen_bonds_accepted": 0, "angle_from_the_leaving_atom": 91}, {"atoms": "Si2–F3", "group": "F", "length_ang": 1.694, "bond_order": 0.51, "charge": -0.65, "hydrogen_bonds_accepted": 0, "angle_from_the_leaving_atom": 93}, {"atoms": "Si2–N4", "group": "NH₂(Si)", "length_ang": 1.843, "bond_order": 0.54, "charge": -0.97, "hydrogen_bonds_accepted": 0, "angle_from_the_leaving_atom": 121}, {"atoms": "Si2–F8", "group": "F", "length_ang": 1.646, "bond_order": 0.59, "charge": -0.57, "hydrogen_bonds_accepted": 1, "angle_from_the_leaving_atom": 126}]}, {"point": "intermediate 3", "what": "an adduct", "molecules": "Si₃H₉N₂F₃ + F⁻ + 3 H₂O", "free_energy_at_25_C_kJ_per_mol": {"ωB97M-V": 9.3, "PBE0-D3(BJ)": 13.0, "r²SCAN-D4": 0.9, "LC-ωPBE-D3(BJ)": 14.0, "ωB97M-V in C-PCM": 15.1}, "energy_without_thermal_terms_by_ωB97M-V_kJ_per_mol": -76.6, "note": "It's the same molecule as intermediate 2, but for its conformer and any protons away from the centre, with a like group named as the one that leaves. So no saddle need be crossed between them.", "centre": "Si2", "centre's_charge": 1.93, "centre's_neighbours": [{"atoms": "Si2–N6", "group": "NH₂(Si), which leaves", "length_ang": 1.844, "bond_order": 0.55, "charge": -0.98, "hydrogen_bonds_accepted": 0}, {"atoms": "Si2–F1", "group": "F", "length_ang": 1.707, "bond_order": 0.5, "charge": -0.62, "hydrogen_bonds_accepted": 1, "angle_from_the_leaving_atom": 89}, {"atoms": "Si2–F3", "group": "F", "length_ang": 1.634, "bond_order": 0.61, "charge": -0.59, "hydrogen_bonds_accepted": 0, "angle_from_the_leaving_atom": 113}, {"atoms": "Si2–N4", "group": "NH(Si)", "length_ang": 1.707, "bond_order": 0.82, "charge": -1.18, "hydrogen_bonds_accepted": 0, "angle_from_the_leaving_atom": 123}, {"atoms": "Si2–F9", "group": "F", "length_ang": 1.722, "bond_order": 0.46, "charge": -0.61, "hydrogen_bonds_accepted": 1, "angle_from_the_leaving_atom": 87}]}, {"point": "saddle 3", "what": "Between the two ends of its descents, Si2–O12 forms.", "unstable_mode_per_cm": "83i", "that_mode_mostly_changes": ["Si2–O12"], "free_energy_at_25_C_kJ_per_mol": {"ωB97M-V": 31.5, "PBE0-D3(BJ)": 40.6, "r²SCAN-D4": 24.8, "LC-ωPBE-D3(BJ)": 39.6, "ωB97M-V in C-PCM": 33.3}, "energy_without_thermal_terms_by_ωB97M-V_kJ_per_mol": -59.0, "centre": "Si2", "centre's_charge": 1.93, "centre's_neighbours": [{"atoms": "Si2–N6", "group": "NH₂(Si), which leaves", "length_ang": 1.895, "bond_order": 0.5, "charge": -0.94, "hydrogen_bonds_accepted": 0}, {"atoms": "Si2–F1", "group": "F", "length_ang": 1.677, "bond_order": 0.54, "charge": -0.63, "hydrogen_bonds_accepted": 0, "angle_from_the_leaving_atom": 87}, {"atoms": "Si2–F3", "group": "F", "length_ang": 1.654, "bond_order": 0.59, "charge": -0.6, "hydrogen_bonds_accepted": 0, "angle_from_the_leaving_atom": 143}, {"atoms": "Si2–N4", "group": "NH(Si)", "length_ang": 1.724, "bond_order": 0.73, "charge": -1.2, "hydrogen_bonds_accepted": 0, "angle_from_the_leaving_atom": 106}, {"atoms": "Si2–F9", "group": "F", "length_ang": 1.695, "bond_order": 0.5, "charge": -0.61, "hydrogen_bonds_accepted": 1, "angle_from_the_leaving_atom": 87}, {"atoms": "Si2–O12", "group": "OH₂", "length_ang": 2.758, "bond_order": 0.1, "charge": -0.81, "hydrogen_bonds_accepted": 0, "angle_from_the_leaving_atom": 71}]}, {"point": "intermediate 4", "what": "an adduct", "molecules": "Si₃H₁₁N₂OF₃ + F⁻ + 2 H₂O", "free_energy_at_25_C_kJ_per_mol": {"ωB97M-V": 10.5, "PBE0-D3(BJ)": 19.9, "r²SCAN-D4": 3.3, "LC-ωPBE-D3(BJ)": 16.6, "ωB97M-V in C-PCM": 11.3}, "energy_without_thermal_terms_by_ωB97M-V_kJ_per_mol": -83.5, "centre": "Si2", "centre's_charge": 1.89, "centre's_neighbours": [{"atoms": "Si2–N6", "group": "NH₂(Si), which leaves", "length_ang": 1.958, "bond_order": 0.43, "charge": -0.94, "hydrogen_bonds_accepted": 0}, {"atoms": "Si2–F1", "group": "F", "length_ang": 1.691, "bond_order": 0.51, "charge": -0.65, "hydrogen_bonds_accepted": 0, "angle_from_the_leaving_atom": 88}, {"atoms": "Si2–F3", "group": "F", "length_ang": 1.696, "bond_order": 0.52, "charge": -0.64, "hydrogen_bonds_accepted": 0, "angle_from_the_leaving_atom": 168}, {"atoms": "Si2–N4", "group": "NH(Si)", "length_ang": 1.78, "bond_order": 0.65, "charge": -1.19, "hydrogen_bonds_accepted": 0, "angle_from_the_leaving_atom": 94}, {"atoms": "Si2–F9", "group": "F", "length_ang": 1.708, "bond_order": 0.48, "charge": -0.61, "hydrogen_bonds_accepted": 1, "angle_from_the_leaving_atom": 88}, {"atoms": "Si2–O12", "group": "OH₂", "length_ang": 1.93, "bond_order": 0.4, "charge": -0.71, "hydrogen_bonds_accepted": 0, "angle_from_the_leaving_atom": 82}]}, {"point": "saddle 4", "what": "Between the two ends of its descents, Si2–N6 breaks and H26 moves from O12 to F8.", "unstable_mode_per_cm": "111i", "that_mode_mostly_changes": ["Si2–N6"], "free_energy_at_25_C_kJ_per_mol": {"ωB97M-V": 15.2, "PBE0-D3(BJ)": 24.6, "r²SCAN-D4": 4.8, "LC-ωPBE-D3(BJ)": 24.3, "ωB97M-V in C-PCM": 12.6}, "energy_without_thermal_terms_by_ωB97M-V_kJ_per_mol": -65.1, "centre": "Si2", "centre's_charge": 1.94, "centre's_neighbours": [{"atoms": "Si2–N6", "group": "NH₂(Si), which leaves", "length_ang": 2.663, "bond_order": 0.12, "charge": -0.99, "hydrogen_bonds_accepted": 0}, {"atoms": "Si2–F1", "group": "F", "length_ang": 1.688, "bond_order": 0.52, "charge": -0.64, "hydrogen_bonds_accepted": 0, "angle_from_the_leaving_atom": 85}, {"atoms": "Si2–F3", "group": "F", "length_ang": 1.661, "bond_order": 0.56, "charge": -0.63, "hydrogen_bonds_accepted": 0, "angle_from_the_leaving_atom": 172}, {"atoms": "Si2–N4", "group": "NH(Si)", "length_ang": 1.749, "bond_order": 0.72, "charge": -1.18, "hydrogen_bonds_accepted": 0, "angle_from_the_leaving_atom": 83}, {"atoms": "Si2–F9", "group": "F", "length_ang": 1.693, "bond_order": 0.5, "charge": -0.63, "hydrogen_bonds_accepted": 0, "angle_from_the_leaving_atom": 84}, {"atoms": "Si2–O12", "group": "OH₂", "length_ang": 1.765, "bond_order": 0.55, "charge": -0.76, "hydrogen_bonds_accepted": 0, "angle_from_the_leaving_atom": 76}], "other_changing_bonds": [{"atoms": "F8–H26", "length_ang": 1.19, "bond_order": 0.36}, {"atoms": "O12–H26", "length_ang": 1.162, "bond_order": 0.46}]}, {"point": "the products' complex", "molecules": "Si₂H₆NOF₄⁻ + SiH₅N + 2 H₂O", "free_energy_at_25_C_kJ_per_mol": {"ωB97M-V": -61.2, "PBE0-D3(BJ)": -46.9, "r²SCAN-D4": -67.5, "LC-ωPBE-D3(BJ)": -50.2, "ωB97M-V in C-PCM": -63.4}, "energy_without_thermal_terms_by_ωB97M-V_kJ_per_mol": -150.2, "centre": "Si2", "centre's_charge": 1.95, "centre's_neighbours": [{"atoms": "Si2–N6", "group": "NH₂(Si), which leaves", "length_ang": 3.988, "bond_order": 0, "charge": -1.01, "hydrogen_bonds_accepted": 1}, {"atoms": "Si2–F1", "group": "F", "length_ang": 1.708, "bond_order": 0.51, "charge": -0.65, "hydrogen_bonds_accepted": 0}, {"atoms": "Si2–F3", "group": "F", "length_ang": 1.701, "bond_order": 0.5, "charge": -0.66, "hydrogen_bonds_accepted": 0}, {"atoms": "Si2–N4", "group": "NH₂(Si)", "length_ang": 1.985, "bond_order": 0.4, "charge": -0.94, "hydrogen_bonds_accepted": 0}, {"atoms": "Si2–F8", "group": "F", "length_ang": 1.713, "bond_order": 0.5, "charge": -0.61, "hydrogen_bonds_accepted": 1}, {"atoms": "Si2–F9", "group": "F", "length_ang": 1.707, "bond_order": 0.5, "charge": -0.66, "hydrogen_bonds_accepted": 0}, {"atoms": "Si2–O12", "group": "OH", "length_ang": 1.732, "bond_order": 0.57, "charge": -0.89, "hydrogen_bonds_accepted": 1}], "imaginary_modes_counted_as_real_per_cm": ["22i"]}], "barrier": {"at_25_C_kJ_per_mol": {"ωB97M-V": 38.5, "PBE0-D3(BJ)": 41.0, "r²SCAN-D4": 32.6, "LC-ωPBE-D3(BJ)": 45.2, "ωB97M-V in C-PCM": 40.0}, "range_over_the_methods_kJ_per_mol": 12.6, "that_range_as_percent_of_ωB97M-V's_barrier": 33, "by_ωB97M-V_it_runs": "from the separate reactants to saddle 1", "its_parts_by_ωB97M-V_kJ_per_mol": {"energy_in_a_vacuum": -73.4, "the_continuum": 45.8, "zero_point_energy": 8.6, "thermal_enthalpy": -2.0, "minus_T_times_entropy": 59.6}, "the_same_rise_by_the_structures'_B3LYP-D4_kJ_per_mol": 42.0}, "rates": [{"celsius": 25, "barrier_by_ωB97M-V_kJ_per_mol": 38.5, "log10_of_the_rate_per_second_with_1_mol_per_L_of_etchant": {"ωB97M-V": 6.0, "PBE0-D3(BJ)": 5.6, "r²SCAN-D4": 7.1, "LC-ωPBE-D3(BJ)": 4.9, "ωB97M-V in C-PCM": 5.8}, "log10_of_the_dilute_rate_constant_from_the_separate_reactants_by_ωB97M-V_L_per_mol_s": 6.0}, {"celsius": 80, "barrier_by_ωB97M-V_kJ_per_mol": 49.6, "log10_of_the_rate_per_second_with_1_mol_per_L_of_etchant": {"ωB97M-V": 5.5, "PBE0-D3(BJ)": 4.9, "r²SCAN-D4": 6.4, "LC-ωPBE-D3(BJ)": 4.5, "ωB97M-V in C-PCM": 5.3}}], "another_path": {"mechanism": "associative: the centre takes a new group, and the bond breaks afterwards", "points": ["the reactants' complex", "saddle 1", "intermediate 1", "saddle 2", "intermediate 2", {"point": "saddle 5", "what": "Between the two ends of its descents, Si2–F8 forms.", "unstable_mode_per_cm": "85i", "that_mode_mostly_changes": ["Si2–F8"], "free_energy_at_25_C_kJ_per_mol": {"ωB97M-V": 26.3, "PBE0-D3(BJ)": 36.7, "r²SCAN-D4": 19.9, "LC-ωPBE-D3(BJ)": 33.6, "ωB97M-V in C-PCM": 34.4}, "energy_without_thermal_terms_by_ωB97M-V_kJ_per_mol": -54.9, "centre": "Si2", "centre's_charge": 1.93, "centre's_neighbours": [{"atoms": "Si2–N6", "group": "NH(Si), which leaves", "length_ang": 1.724, "bond_order": 0.73, "charge": -1.2, "hydrogen_bonds_accepted": 0}, {"atoms": "Si2–F1", "group": "F", "length_ang": 1.65, "bond_order": 0.59, "charge": -0.6, "hydrogen_bonds_accepted": 0, "angle_from_the_leaving_atom": 111}, {"atoms": "Si2–F3", "group": "F", "length_ang": 1.688, "bond_order": 0.51, "charge": -0.62, "hydrogen_bonds_accepted": 0, "angle_from_the_leaving_atom": 96}, {"atoms": "Si2–N4", "group": "NH₂(Si)", "length_ang": 1.91, "bond_order": 0.49, "charge": -0.93, "hydrogen_bonds_accepted": 0, "angle_from_the_leaving_atom": 105}, {"atoms": "Si2–F8", "group": "F", "length_ang": 2.75, "bond_order": 0.09, "charge": -0.66, "hydrogen_bonds_accepted": 3, "angle_from_the_leaving_atom": 176}, {"atoms": "Si2–F9", "group": "F", "length_ang": 1.675, "bond_order": 0.54, "charge": -0.63, "hydrogen_bonds_accepted": 0, "angle_from_the_leaving_atom": 98}]}, {"point": "intermediate 5", "what": "an adduct", "molecules": "Si₃H₉N₂F₄⁻ + 3 H₂O", "free_energy_at_25_C_kJ_per_mol": {"ωB97M-V": -24.3, "PBE0-D3(BJ)": -10.3, "r²SCAN-D4": -26.2, "LC-ωPBE-D3(BJ)": -12.9, "ωB97M-V in C-PCM": -23.3}, "energy_without_thermal_terms_by_ωB97M-V_kJ_per_mol": -116.3, "note": "It's the same molecule as intermediate 6, but for its conformer and any protons away from the centre, with a like group named as the one that leaves. So no saddle need be crossed between them.", "centre": "Si2", "centre's_charge": 1.92, "centre's_neighbours": [{"atoms": "Si2–N6", "group": "NH(Si), which leaves", "length_ang": 1.798, "bond_order": 0.62, "charge": -1.19, "hydrogen_bonds_accepted": 0}, {"atoms": "Si2–F1", "group": "F", "length_ang": 1.721, "bond_order": 0.48, "charge": -0.62, "hydrogen_bonds_accepted": 1, "angle_from_the_leaving_atom": 92}, {"atoms": "Si2–F3", "group": "F", "length_ang": 1.709, "bond_order": 0.48, "charge": -0.64, "hydrogen_bonds_accepted": 0, "angle_from_the_leaving_atom": 91}, {"atoms": "Si2–N4", "group": "NH₂(Si)", "length_ang": 1.994, "bond_order": 0.4, "charge": -0.94, "hydrogen_bonds_accepted": 0, "angle_from_the_leaving_atom": 91}, {"atoms": "Si2–F8", "group": "F", "length_ang": 1.739, "bond_order": 0.48, "charge": -0.61, "hydrogen_bonds_accepted": 1, "angle_from_the_leaving_atom": 175}, {"atoms": "Si2–F9", "group": "F", "length_ang": 1.699, "bond_order": 0.52, "charge": -0.65, "hydrogen_bonds_accepted": 0, "angle_from_the_leaving_atom": 96}]}, {"point": "intermediate 6", "what": "an adduct", "molecules": "Si₃H₉N₂F₄⁻ + 3 H₂O", "free_energy_at_25_C_kJ_per_mol": {"ωB97M-V": -27.1, "PBE0-D3(BJ)": -14.0, "r²SCAN-D4": -29.8, "LC-ωPBE-D3(BJ)": -16.2, "ωB97M-V in C-PCM": -24.3}, "energy_without_thermal_terms_by_ωB97M-V_kJ_per_mol": -120.7, "note": "It's the same molecule as intermediate 5, but for its conformer and any protons away from the centre, with a like group named as the one that leaves. So no saddle need be crossed between them.", "centre": "Si2", "centre's_charge": 1.92, "centre's_neighbours": [{"atoms": "Si2–N6", "group": "NH₂(Si), which leaves", "length_ang": 1.99, "bond_order": 0.41, "charge": -0.94, "hydrogen_bonds_accepted": 0}, {"atoms": "Si2–F1", "group": "F", "length_ang": 1.741, "bond_order": 0.47, "charge": -0.61, "hydrogen_bonds_accepted": 1, "angle_from_the_leaving_atom": 84}, {"atoms": "Si2–F3", "group": "F", "length_ang": 1.698, "bond_order": 0.52, "charge": -0.64, "hydrogen_bonds_accepted": 0, "angle_from_the_leaving_atom": 172}, {"atoms": "Si2–N4", "group": "NH(Si)", "length_ang": 1.799, "bond_order": 0.62, "charge": -1.19, "hydrogen_bonds_accepted": 0, "angle_from_the_leaving_atom": 91}, {"atoms": "Si2–F8", "group": "F", "length_ang": 1.702, "bond_order": 0.5, "charge": -0.65, "hydrogen_bonds_accepted": 0, "angle_from_the_leaving_atom": 87}, {"atoms": "Si2–F9", "group": "F", "length_ang": 1.732, "bond_order": 0.46, "charge": -0.61, "hydrogen_bonds_accepted": 1, "angle_from_the_leaving_atom": 89}]}, {"point": "saddle 6", "what": "Between the two ends of its descents, Si2–N6 breaks.", "unstable_mode_per_cm": "78i", "that_mode_mostly_changes": ["Si2–N6"], "free_energy_at_25_C_kJ_per_mol": {"ωB97M-V": -15.7, "PBE0-D3(BJ)": -1.2, "r²SCAN-D4": -18.1, "LC-ωPBE-D3(BJ)": -0.7, "ωB97M-V in C-PCM": -11.6}, "energy_without_thermal_terms_by_ωB97M-V_kJ_per_mol": -96.2, "centre": "Si2", "centre's_charge": 1.98, "centre's_neighbours": [{"atoms": "Si2–N6", "group": "NH₂(Si), which leaves", "length_ang": 2.912, "bond_order": 0.07, "charge": -1.0, "hydrogen_bonds_accepted": 0}, {"atoms": "Si2–F1", "group": "F", "length_ang": 1.647, "bond_order": 0.57, "charge": -0.62, "hydrogen_bonds_accepted": 0, "angle_from_the_leaving_atom": 169}, {"atoms": "Si2–F3", "group": "F", "length_ang": 1.684, "bond_order": 0.53, "charge": -0.64, "hydrogen_bonds_accepted": 0, "angle_from_the_leaving_atom": 82}, {"atoms": "Si2–N4", "group": "NH(Si)", "length_ang": 1.735, "bond_order": 0.74, "charge": -1.19, "hydrogen_bonds_accepted": 0, "angle_from_the_leaving_atom": 82}, {"atoms": "Si2–F8", "group": "F", "length_ang": 1.724, "bond_order": 0.47, "charge": -0.61, "hydrogen_bonds_accepted": 1, "angle_from_the_leaving_atom": 88}, {"atoms": "Si2–F9", "group": "F", "length_ang": 1.675, "bond_order": 0.55, "charge": -0.59, "hydrogen_bonds_accepted": 1, "angle_from_the_leaving_atom": 70}], "other_imaginary_modes_counted_as_real_per_cm": ["23i"]}, "the products' complex"], "barrier_at_25_C_kJ_per_mol": {"ωB97M-V": 38.5, "PBE0-D3(BJ)": 41.0, "r²SCAN-D4": 32.6, "LC-ωPBE-D3(BJ)": 45.2, "ωB97M-V in C-PCM": 40.0}}, "net_reaction": {"about": "That bond's reaction with the neutral reagent, between separate molecules in the continuum with no explicit water, each at 1 mol/L but for water, which is pure. Against eight measured equilibria, ωB97M-V's net reactions are 28 kJ/mol (109%) too favourable for the four in which HF replaces a borate's OH, and 6 (47%) off on average for the rest. Against the NBS tables (Wagman et al., J. Phys. Chem. Ref. Data 11, Suppl. 2, 1982), ωB97M-V in SMD hydrates a lone HF 14 kJ/mol (43%) too weakly, and a water 4 kJ/mol (16%) too strongly, which by itself makes the side with HF too high.", "smiles": "F + F[Si](F)(N[SiH3])N[SiH3] >> F[Si](F)(F)N[SiH3] + N[SiH3]", "free_energy_at_25_C_kJ_per_mol": {"ωB97M-V": -54.6, "PBE0-D3(BJ)": -50.3, "r²SCAN-D4": -60.8, "LC-ωPBE-D3(BJ)": -46.9, "CCSD(T)": -56.7, "ωB97M-V in C-PCM": -57.0}, "energy_without_thermal_terms_by_ωB97M-V_kJ_per_mol": -46.4}, "other_saddles_or_held_points": {"about": "These are the structures' own B3LYP-D4 energies, with no thermal terms, above the reactants' complex. None is on the paths above.", "list": [{"between": ["the products' complex", "an adduct"], "is_a_saddle": true, "energy_kJ_per_mol": -21.2, "changing_bonds_ang": ["Si–N 3.01"]}, {"between": ["intermediate 3", "intermediate 1"], "is_a_saddle": true, "energy_kJ_per_mol": -2.9, "changing_bonds_ang": ["N–H 1.27", "F–H 1.39", "O–H 1.25", "O–H 1.05"]}, {"between": ["an adduct", "an adduct"], "is_a_saddle": true, "energy_kJ_per_mol": -1.0, "changing_bonds_ang": ["N–H 1.42", "F–H 1.14", "O–H 1.21", "O–H 1.13"]}, {"between": ["intermediate 3", "an adduct"], "is_a_saddle": true, "energy_kJ_per_mol": 2.0, "changing_bonds_ang": ["Si–O 2.68"]}, {"between": ["intermediate 6", "intermediate 3"], "is_a_saddle": true, "energy_kJ_per_mol": 2.2, "changing_bonds_ang": ["Si–F 2.70"]}]}, "starts_in_the_search": 9096, "series": ["SiF–NHSiH₃, with F or NHSiH₃ on the centre, in which what changes is the number of NHSiH₃ groups on the centre", "Si(NHSiH₃)F₂–NHSiH₃ with each etchant"], "structures_ang": {"the separate cluster": ["F 1.047 -1.564 2.110", "Si 0.684 -1.222 0.575", "F 1.247 -2.531 -0.185", "N -0.971 -1.162 0.260", "Si -2.126 0.134 0.426", "N 1.510 0.198 0.194", "Si 1.306 1.330 -1.116", "H -1.381 -2.060 -0.014", "H -3.137 -0.185 1.464", "H -2.832 0.370 -0.856", "H -1.376 1.348 0.819", "H 2.313 0.393 0.799", "H 1.155 2.708 -0.588", "H 0.088 0.936 -1.858", "H 2.475 1.307 -2.031"], "the reactants' complex": ["F 1.477 1.832 -0.542", "Si 1.680 0.260 -0.214", "F 3.288 0.102 -0.253", "N 1.105 -0.749 -1.431", "Si 1.938 -1.669 -2.648", "N 1.023 0.016 1.317", "Si 0.752 -1.475 2.167", "F -2.112 2.196 1.300", "F -0.197 2.329 2.588", "O -2.954 -0.319 0.998", "O -1.378 2.389 -1.265", "O -1.817 -0.378 -1.563", "H 0.073 -0.776 -1.494", "H 0.909 -2.384 -3.439", "H 2.866 -2.653 -2.036", "H 2.738 -0.803 -3.554", "H 0.737 0.869 1.821", "H 1.347 -2.569 1.364", "H 1.384 -1.433 3.509", "H -0.696 -1.746 2.360", "H -1.075 2.278 2.010", "H -2.647 0.604 1.177", "H -2.486 -0.868 1.646", "H -0.413 2.485 -1.231", "H -1.654 2.371 -0.316", "H -2.221 -0.505 -0.675", "H -1.668 0.594 -1.594"], "saddle 1": ["F 1.451 2.001 -0.015", "Si 1.498 0.410 0.258", "F 3.064 0.088 -0.016", "N 0.653 -0.450 -0.928", "Si 1.171 -1.046 -2.474", "N 1.249 0.044 1.889", "Si 2.303 -0.700 3.053", "F -1.167 1.133 0.879", "F -1.234 2.963 2.341", "O -2.436 -1.255 0.729", "O -1.936 1.699 -1.589", "O -2.918 -0.835 -2.042", "H -0.323 -0.646 -0.699", "H -0.012 -1.114 -3.366", "H 1.772 -2.403 -2.395", "H 2.187 -0.128 -3.041", "H 0.311 0.278 2.218", "H 3.408 0.201 3.471", "H 1.481 -1.039 4.238", "H 2.918 -1.932 2.498", "H -1.206 2.169 1.707", "H -1.997 -0.391 0.892", "H -2.636 -1.226 -0.231", "H -1.135 1.871 -2.107", "H -1.610 1.536 -0.668", "H -2.550 0.081 -1.979", "H -2.305 -1.309 -2.625"], "intermediate 1": ["F -1.873 -1.233 -0.742", "Si -0.908 0.136 -0.318", "F 0.083 1.500 0.189", "N -1.971 1.228 -1.120", "Si -1.868 2.950 -1.200", "N 0.522 -0.596 -1.013", "Si 1.835 0.311 -1.714", "F -1.180 -0.192 1.274", "F 0.453 -3.130 2.496", "O 1.836 -1.551 1.347", "O 1.784 1.002 2.295", "O -1.585 -3.635 0.640", "H -2.766 0.808 -1.598", "H -0.636 3.443 -1.868", "H -3.033 3.415 -2.000", "H -1.944 3.609 0.131", "H 0.328 -1.466 -1.511", "H 1.379 1.466 -2.528", "H 2.577 -0.620 -2.602", "H 2.772 0.815 -0.682", "H 1.055 -2.431 2.015", "H 1.378 -1.323 0.495", "H 1.876 -0.680 1.823", "H 1.309 1.131 3.129", "H 1.156 1.291 1.598", "H -1.692 -2.789 0.163", "H -0.887 -3.459 1.300"], "saddle 2": ["F -2.674 -0.084 0.750", "Si -1.003 -0.434 0.907", "F -0.926 0.576 2.205", "N -0.702 0.385 -0.653", "Si -1.923 0.319 -1.934", "N -1.298 -2.118 1.075", "Si -0.137 -3.386 1.258", "F 0.701 -0.718 1.088", "F 2.218 2.720 -0.566", "O 2.072 0.384 -1.858", "O -0.168 2.826 -0.284", "O 2.622 1.228 1.640", "H 0.233 0.156 -1.030", "H -1.213 0.609 -3.203", "H -2.554 -1.017 -2.029", "H -2.953 1.356 -1.709", "H -2.273 -2.408 1.030", "H -0.897 -4.663 1.305", "H 0.822 -3.469 0.125", "H 0.657 -3.283 2.510", "H -0.468 1.700 -0.403", "H 2.672 -0.222 -1.400", "H 2.195 1.252 -1.400", "H 0.897 2.836 -0.388", "H -0.381 3.115 0.619", "H 2.526 1.811 0.852", "H 1.956 0.530 1.494"], "intermediate 2": ["F -0.167 -1.913 -0.031", "Si -0.703 -0.541 0.831", "F -1.134 0.876 1.653", "N -0.100 0.498 -0.566", "Si -1.279 0.784 -1.910", "N -2.305 -1.142 0.843", "Si -2.879 -2.662 0.235", "F 0.445 -0.842 1.972", "F 3.351 1.673 -0.068", "O 2.445 -0.245 -1.528", "O 1.122 2.943 0.164", "O 3.068 0.415 2.221", "H 0.775 0.076 -0.971", "H -0.579 1.615 -2.910", "H -1.651 -0.532 -2.462", "H -2.436 1.491 -1.331", "H -2.999 -0.556 1.304", "H -4.335 -2.713 0.528", "H -2.694 -2.802 -1.230", "H -2.233 -3.827 0.890", "H 0.221 1.434 -0.211", "H 2.775 -1.076 -1.155", "H 2.862 0.478 -0.971", "H 2.024 2.508 0.099", "H 1.021 3.179 1.098", "H 3.185 0.891 1.356", "H 2.198 -0.011 2.150"], "intermediate 3": ["F 0.096 0.821 2.034", "Si -0.659 0.549 0.528", "F 0.025 1.909 -0.065", "N -2.217 0.477 1.222", "Si -3.743 0.273 0.421", "N 0.408 -0.937 0.298", "Si -0.342 -2.448 -0.375", "F 2.270 -0.386 -1.396", "F -1.313 0.215 -1.030", "O 0.552 0.456 -3.225", "O 2.896 0.991 2.412", "O 3.700 1.411 -0.212", "H -2.263 0.613 2.231", "H -4.016 1.343 -0.572", "H -4.787 0.338 1.475", "H -3.860 -1.032 -0.274", "H 1.212 -0.676 -0.391", "H -1.692 -2.591 0.199", "H -0.365 -2.332 -1.842", "H 0.539 -3.552 0.059", "H 0.891 -1.151 1.179", "H -0.247 0.444 -2.672", "H 1.255 0.149 -2.598", "H 1.925 0.945 2.344", "H 3.192 1.160 1.486", "H 3.152 0.740 -0.710", "H 3.390 2.274 -0.525"], "saddle 3": ["F 0.168 1.344 2.309", "Si -0.228 1.054 0.706", "F 0.389 2.531 0.290", "N -1.942 1.129 0.869", "Si -3.127 1.095 -0.388", "N 0.242 -0.752 1.036", "Si -1.093 -1.801 1.668", "F 3.221 -0.505 -1.618", "F -0.256 0.642 -0.939", "O 1.662 1.116 -2.978", "O 1.314 -2.170 -1.198", "O 2.512 0.802 0.519", "H -2.290 1.387 1.791", "H -4.456 1.276 0.250", "H -3.131 -0.192 -1.128", "H -2.943 2.177 -1.392", "H 0.625 -1.214 0.177", "H -2.088 -1.956 0.594", "H -0.462 -3.102 1.986", "H -1.647 -1.182 2.885", "H 1.024 -0.758 1.702", "H 0.897 1.098 -2.378", "H 2.305 0.510 -2.526", "H 2.100 -1.576 -1.391", "H 1.691 -3.003 -0.883", "H 2.818 0.316 -0.298", "H 2.696 1.734 0.335"], "intermediate 4": ["F 0.360 1.326 2.312", "Si 0.056 1.030 0.675", "F 0.233 2.674 0.299", "N -1.711 0.993 0.884", "Si -2.887 1.070 -0.364", "N 0.273 -0.877 1.062", "Si -1.188 -1.722 1.684", "F 3.041 -0.294 -1.350", "F -0.092 0.621 -0.976", "O 1.626 1.088 -3.143", "O 1.370 -2.304 -1.265", "O 1.971 0.944 0.455", "H -2.038 1.325 1.789", "H -4.229 1.193 0.270", "H -2.902 -0.149 -1.214", "H -2.735 2.227 -1.294", "H 0.612 -1.384 0.219", "H -2.183 -1.872 0.609", "H -0.706 -3.077 2.063", "H -1.697 -1.058 2.896", "H 1.035 -0.978 1.743", "H 0.842 1.109 -2.565", "H 2.260 0.574 -2.588", "H 2.069 -1.602 -1.346", "H 1.839 -3.098 -0.968", "H 2.417 0.409 -0.333", "H 2.363 1.831 0.447"], "saddle 4": ["F -0.724 -1.071 1.820", "Si -0.753 -1.480 0.183", "F -1.112 -3.083 0.431", "N -2.309 -0.713 -0.043", "Si -3.118 -0.416 -1.526", "N 0.160 0.987 -0.228", "Si -0.863 2.227 0.438", "F 2.537 -1.188 -1.432", "F -0.572 -1.623 -1.494", "O 3.750 0.669 0.019", "O 2.422 -0.373 2.188", "O 1.000 -1.654 0.281", "H -2.769 -0.376 0.800", "H -2.370 0.472 -2.457", "H -4.407 0.259 -1.212", "H -3.437 -1.654 -2.290", "H 1.115 0.963 0.129", "H -1.269 1.858 1.814", "H -0.185 3.552 0.519", "H -2.055 2.380 -0.425", "H 0.208 0.965 -1.248", "H 3.440 1.541 -0.269", "H 3.332 0.026 -0.609", "H 2.933 0.111 1.492", "H 1.904 0.309 2.642", "H 1.717 -1.440 -0.607", "H 1.424 -1.248 1.085"], "the products' complex": ["F -0.230 1.689 -3.054", "Si -0.341 0.797 -1.601", "F -1.952 1.317 -1.428", "N 0.208 2.466 -0.678", "Si 0.227 2.374 1.119", "N 1.351 -2.112 0.538", "Si 2.653 -1.569 1.555", "F -0.807 -0.596 -2.482", "F 1.313 0.401 -1.745", "O -2.659 -0.931 1.008", "O -2.575 -2.428 -1.389", "O -0.442 0.016 -0.059", "H -0.412 3.223 -0.989", "H -1.124 2.082 1.628", "H 1.271 1.438 1.567", "H 0.607 3.737 1.578", "H 1.610 -2.436 -0.396", "H 2.059 -1.051 2.811", "H 3.646 -2.620 1.913", "H 3.369 -0.486 0.840", "H -2.727 -1.996 -0.520", "H -3.345 -0.249 0.967", "H 1.136 2.731 -1.027", "H -1.943 -1.821 -1.825", "H 0.711 -2.795 0.947", "H 0.237 -0.680 0.109", "H -1.840 -0.503 0.616"], "saddle 5": ["F -0.111 -0.742 2.133", "Si 0.198 -0.697 0.513", "F -1.454 -0.871 0.214", "N 0.232 0.421 -1.036", "Si 1.043 -0.303 -2.487", "N 0.645 -2.259 -0.062", "Si -0.399 -3.564 -0.500", "F -0.535 1.853 1.240", "F 1.734 -0.105 0.824", "O 1.236 3.083 -0.146", "O -2.836 1.760 0.023", "O -0.190 1.983 3.813", "H 0.705 1.316 -0.806", "H 2.390 -0.745 -2.086", "H 1.128 0.789 -3.483", "H 0.197 -1.397 -2.991", "H -1.969 1.845 0.505", "H -1.286 -4.002 0.610", "H 0.460 -4.712 -0.888", "H -1.275 -3.220 -1.649", "H 0.569 2.707 0.495", "H 2.091 3.002 0.301", "H 1.633 -2.498 0.018", "H -2.907 0.804 -0.123", "H -0.243 2.926 4.024", "H -0.329 1.933 2.827", "H -0.728 0.692 -1.282"], "intermediate 5": ["F 0.399 -1.449 -0.515", "Si -0.145 -0.061 -1.375", "F -0.762 1.354 -2.109", "N -0.402 0.828 0.391", "Si 1.091 1.434 1.186", "N 1.527 0.591 -1.483", "Si 2.034 1.884 -2.487", "F -1.781 -0.607 -1.153", "F -0.113 -0.906 -2.849", "O -2.916 -2.352 0.531", "O 0.625 -2.248 2.126", "O -1.782 -0.886 2.537", "H -1.041 1.614 0.229", "H 0.671 1.772 2.575", "H 2.120 0.386 1.275", "H 1.549 2.679 0.546", "H -0.188 -1.798 2.442", "H 3.520 1.978 -2.415", "H 1.487 3.198 -2.055", "H 1.685 1.744 -3.932", "H -2.306 -1.455 1.921", "H -2.474 -3.214 0.478", "H 2.258 -0.089 -1.281", "H 0.639 -2.020 1.176", "H -2.316 -0.796 3.340", "H -2.469 -1.795 -0.146", "H -0.913 0.215 1.045"], "intermediate 6": ["F -1.847 -0.030 -1.677", "Si -1.022 1.074 -0.614", "F -2.526 1.775 -0.253", "N -0.047 2.108 0.488", "Si -0.085 2.101 2.202", "N 0.607 0.095 -1.203", "Si 2.170 0.685 -0.548", "F -0.766 2.121 -1.932", "F -1.209 -0.091 0.653", "O 0.629 -2.960 -0.711", "O 0.336 -1.955 1.890", "O -2.067 -2.699 -1.400", "H 0.624 0.149 -2.228", "H 0.568 0.902 2.791", "H 0.659 3.296 2.692", "H -1.449 2.163 2.804", "H -0.212 -1.232 1.517", "H 2.409 2.085 -0.942", "H 3.203 -0.152 -1.220", "H 2.264 0.428 0.898", "H 0.522 -0.917 -1.009", "H 0.607 -2.718 0.241", "H 1.126 -1.507 2.231", "H -0.317 -2.968 -0.978", "H -2.039 -1.722 -1.515", "H -2.323 -3.047 -2.267", "H 0.184 3.017 0.091"], "saddle 6": ["F 1.482 1.889 2.780", "Si 1.148 0.792 1.597", "F 2.413 -0.255 1.975", "N 1.930 1.297 0.132", "Si 1.444 2.524 -0.972", "N 0.342 -1.457 -0.067", "Si 1.101 -1.466 -1.617", "F -0.278 1.611 1.081", "F 0.129 -0.221 2.456", "O -2.152 -1.873 2.373", "O -2.223 0.907 -0.721", "O -3.229 -1.582 -0.195", "H -1.527 1.128 -0.068", "H 2.550 2.699 -1.952", "H 0.213 2.206 -1.741", "H 1.205 3.838 -0.313", "H -1.780 0.985 -1.580", "H 0.620 -0.300 -2.393", "H 0.822 -2.681 -2.439", "H 2.571 -1.401 -1.433", "H 0.632 -2.164 0.608", "H -1.367 -1.297 2.365", "H -2.523 -1.797 1.465", "H -2.865 -0.696 -0.446", "H -0.672 -1.368 -0.036", "H -2.831 -2.204 -0.822", "H 2.844 0.886 -0.038"]}, "run_times": ["search by a learned potential (OrbMol-v2) plus a model of solvation (27 atoms): 771 s on 32 vCPUs (AMD EPYC).", "convergence of saddles, with the descents to their ends, by B3LYP-D4 in C-PCM water, in PySCF, 11 runs (27 atoms): 336 to 875 s each on 8 vCPUs (AMD EPYC, Intel Xeon).", "relaxation of the lowest candidates by B3LYP-D4 in C-PCM water, in PySCF, 12 runs (27 atoms): 40 to 646 s each on 8 vCPUs (AMD EPYC).", "vibrations by B3LYP-D4 in C-PCM water, in PySCF, 14 runs (27 atoms): 420 to 939 s each on 32 vCPUs (AMD EPYC, Intel Xeon).", "def2-TZVPD single points in PySCF, in four functionals in SMD water, and in ωB97M-V also in C-PCM and a vacuum, 25 runs (2 to 27 atoms): 11 to 1,661 s each on 4 vCPUs (AMD EPYC, Intel Xeon).", "search by a learned potential (OrbMol-v2) plus a model of solvation, 3 runs (12 to 15 atoms): 138 to 333 s each on 16 vCPUs (AMD EPYC).", "relaxation of the lowest candidates by B3LYP-D4 in C-PCM water, in PySCF, 8 runs (2 to 15 atoms): 12 to 218 s each on 4 vCPUs (AMD EPYC, Intel Xeon).", "vibrations by B3LYP-D4 in C-PCM water, in PySCF (15 atoms): 170 s on 16 vCPUs (AMD EPYC).", "vibrations by B3LYP-D4 in C-PCM water, in PySCF, 6 runs (2 to 12 atoms): 7 to 189 s each on 4 vCPUs (AMD EPYC, Intel Xeon).", "search by a learned potential (OrbMol-v2) plus a model of solvation, 3 runs (2 to 10 atoms): 11 to 213 s each on 4 vCPUs (AMD EPYC)."]}